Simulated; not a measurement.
{"formula": "KCaScBr6", "space_group": "P-31c", "property": "orbital make-up of the electronic states", "method": {"name": "r²SCAN+rVV10, with Löwdin's projections of the states", "program": "our DFT code", "known_error": "In our tests on 61 crystals, our DFT code and VASP agreed within 0.05 eV on a centre and 1 point on a share nine times in ten, but another choice of orbitals often changes a share by 10 to 60% of itself, and typically moves a centre by 0.1 eV, or by 0.3 for an early metal's d and 0.7 for a metal's p."}, "notes": ["Our DFT code projects the states on free atoms' orbitals, made orthogonal by Löwdin's method, and our own script averages over energy, so counts and shares are approximate.", "A shell's centre is the mean energy of the middle 80% of its filled states, over all its element's atoms, and its marks are the means around their 10% and 90% points. Its count includes its share of the bonds, so a formally empty shell has one too.", "Energies are from the valence-band top, and states are counted down to −17 eV. A shell may have gaps between its marks, so its centre is a mean and needn't be a level. Weight in a distant band can pull a mark far out, and the centre too.", "The shares of the highest filled and the lowest empty state are means over any states that are degenerate with them. Those within 0.3 eV can differ, since a flatter band nearby can outweigh that state.", "The rest of the states lies in shells that aren't named, such as most elements' outer s, or in no orbital, as between the atoms. Most metals' empty p shells aren't projected on, so their neighbours' counts and shares take in part of that weight.", "The empty d shell of Ca is projected on for the shares, and not for the counts.", "The d shells of Ca and Sc are wide enough to take in part of the neighbours' states, so their weight in the filled states can be too high.", "These states are calculated without spin–orbit coupling, which would split Br 4p.", "The remaining notes are on the crystal's structure and ground state.", "The gap of a halide in r²SCAN+rVV10 is typically 25 to 35% too narrow, by our tests."], "values": {"filled_shells": {"K 3p": {"electrons_per_atom": 6.0, "centre_eV": -11.63, "lower_mark_eV": -11.7, "upper_mark_eV": -11.6}, "Sc 3d": {"electrons_per_atom": 1.5, "centre_eV": null, "lower_mark_eV": null, "upper_mark_eV": -1.0}, "Br 4p": {"electrons_per_atom": 5.6, "centre_eV": -1.13, "lower_mark_eV": -2.2, "upper_mark_eV": -0.2}}, "shares_within_0.3_eV_of_the_valence_band_top_percent": {"Br 4p": 98, "Ca 3d": 1, "the rest": 1}, "shares_within_0.3_eV_of_the_conduction_band_bottom_percent": {"Sc 3d": 87, "Br 4p": 9, "Ca 3d": 1, "the rest": 3}, "shares_of_the_highest_filled_state_percent": {"Br 4p": 99}, "shares_of_the_lowest_empty_state_percent": {"Sc 3d": 87, "Br 4p": 7, "Ca 3d": 1, "the rest": 4}}, "structure": {"cell": {"a": 7.189, "c": 13.555}, "sites": [["K", "2b", 0, 0, 0], ["Ca", "2c", "1/3", "2/3", 0.25], ["Sc", "2d", "2/3", "1/3", 0.25], ["Br", "12i", 0.0231, 0.38, 0.6348]], "relaxed_in": "r²SCAN+rVV10", "starting_structure": "a calculated one from the Alexandria database"}, "ground_state": {"method": "r²SCAN+rVV10", "program": "our DFT code", "energy_above_hull_meV_per_atom": 17, "magnetic_order": "none"}, "notes_on_the_results": {"notes": ["Part of Sc 3d lies far down, among the s bands, which pull its lower mark down to −8.3 eV, and can pull its centre too, which comes out at −1.80 eV, so neither is given as a value.", "The highest energy at which K 3p holds most of the states is −11.57 eV, and the next band begins 8.80 eV above that."]}, "run_times": {"this_property": ["Our DFT code, r²SCAN+rVV10 single point with density of states, 2 runs (18 atoms, 48 k-points, 324-point k-mesh for the density of states): 24 to 25 s each on 16 vCPUs (AMD EPYC).", "Of these, the runs added for the analysis of the shells (methods run: r²SCAN+rVV10) used 6.4 vCPU-minutes.", "Of these, the runs added for the analysis of the band edges (methods run: r²SCAN+rVV10) used 6.7 vCPU-minutes.", "A calculation may also rest on runs that weren't added for it."]}}